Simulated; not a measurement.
{"material": "amorphous Ta₀.₇Y₀.₃O₂.₂ on GaN", "family": "amorphous insulators on GaN and silicon carbide", "design": {"channel": "GaN", "host": "Ta", "guest": "Y", "share": 0.3, "nitrogen": 0}, "what": "one periodic stack of amorphous Ta₀.₇Y₀.₃O₂.₂ and GaN(0001), with two interfaces", "formula": "Ga120Ta21Y9H18N120O75", "method": "Quenched from the melt with the learned potential PET-MAD, and partly relaxed in r²SCAN with the channel's inner planes held. The barriers use this stack's line-up, HSE06 edges for the channel, and dielectric-dependent PBE0 edges for the vibrating glass. The channel is two mirrored halves, whose backs are capped with hydrogen and face each other across a gap.", "check_against_measurements": {"summary": "Barriers for holes were compared with 18 photoemission values from three groups, mostly of simple oxides on GaN. A change of insulator within one group's values was 0.63 eV off, against 1.03 eV for predicting no change, but among the metal oxides alone it was hardly better than predicting no change. Barriers for electrons failed the same check (1.6 eV off, no better than no change), and oxynitrides, the interface's own dipole and the other properties are unchecked.", "properties": {"barrier for holes": {"bar": "missed, with an error in a change of 0.63 eV, where 0.5 was allowed and predicting no change gives 1.03", "least_change_taken_as_resolved": "0.65 eV"}}, "failed": {"barrier for electrons": "an error in a change of 1.63 eV, against a bar of 0.50 and 1.60 for predicting no change"}}, "known_limit": "Against 12 measured cases on GaN and SiC, ten of this method's conduction edges were within about 0.8 eV, as often high as low. MgO's was about 3 eV too low, and that of an oxide of Al and Ti 1.5 eV too high. So a change in the barrier for electrons between insulators was no better than predicting none.", "caveats": ["By our own rule, a cell is partly crystallised if its cations' strongest Bragg peak is over half a perfect crystal's. Glassy ones have 0.15 to 0.4 of it, and some lie between.", "The hybrid's gaps of these glasses can miss those of real films by about 2 eV either way. Silica's is 9.9 eV against a measured 8.9 (Afanas'ev and Stesmans, 2000), and MgO's barriers on GaN are 2.3 eV for holes and 0.1 for electrons, against a measured 1.2 and 2.8 (Supardan and colleagues, 2019)."], "against_photoemission": "This very pair wasn't compared. In the check's Ta₂O₅ on GaN, the insulator's conduction edge over the channel's valence edge is 0.78 eV above one group's measured value, and the barrier for holes is 0.44 eV above one group's measured value. This design may miss by another amount.", "quench_ps": 13.8, "partly_crystallised": false, "strongest_bragg_peak_of_the_cations": 0.288, "barriers_ev": {"electrons": 1.434, "holes": 1.267}, "r2scan_gap_at_one_k_point_ev": 2.398, "largest_force_left_ev_angstrom": 0.047, "structure_from_learned_potential": {"lattice_angstrom": [[9.567, 5.524, 0.0], [-9.567, 5.524, 0.0], [0.0, 0.0, 44.068]], "sites_fractional": [["Ga", 0.003, 0.5019, 0.6406], ["Ga", 0.1682, 0.8379, 0.6359], ["Ga", 0.0013, 0.9993, 0.6338], ["Ga", 0.1686, 0.3334, 0.6376], ["Ga", 0.339, 0.6694, 0.639], ["Ga", 0.3375, 0.1736, 0.6339], ["Ga", 0.5037, 0.5038, 0.6376], ["Ga", 0.6713, 0.8398, 0.636], ["Ga", 0.502, 0.0022, 0.6344], ["Ga", 0.6674, 0.3378, 0.6377], ["Ga", 0.8356, 0.6673, 0.6358], ["Ga", 0.8401, 0.1748, 0.6337], ["N", 0.1698, 0.6694, 0.6249], ["N", 0.3344, 0.002, 0.6209], ["N", 0.1672, 0.1665, 0.6214], ["N", 0.3372, 0.5033, 0.6227], ["N", 0.5024, 0.835, 0.622], ["N", 0.5048, 0.3404, 0.6213], ["N", 0.6699, 0.6717, 0.6226], ["N", 0.8362, 0.0048, 0.6205], ["N", 0.6693, 0.1717, 0.6228], ["N", 0.8383, 0.5008, 0.6229], ["N", 0.0013, 0.8321, 0.6212], ["N", 0.0067, 0.3424, 0.622], ["Ga", 0.1667, 0.666, 0.5791], ["Ga", 0.333, 0.9998, 0.5771], ["Ga", 0.1669, 0.1674, 0.5773], ["Ga", 0.3343, 0.5007, 0.5785], ["Ga", 0.4997, 0.8325, 0.5778], ["Ga", 0.5013, 0.335, 0.5775], ["Ga", 0.6666, 0.6669, 0.578], ["Ga", 0.8332, 0.0001, 0.5769], ["Ga", 0.6671, 0.168, 0.5777], ["Ga", 0.8346, 0.4997, 0.5784], ["Ga", 0.0001, 0.8328, 0.5771], ["Ga", 0.0022, 0.336, 0.578], ["N", 0.0, 0.5, 0.5632], ["N", 0.1667, 0.8333, 0.5632], ["N", 0.0, 0.0, 0.5632], ["N", 0.1667, 0.3333, 0.5632], ["N", 0.3333, 0.6667, 0.5632], ["N", 0.3333, 0.1667, 0.5632], ["N", 0.5, 0.5, 0.5632], ["N", 0.6667, 0.8333, 0.5632], ["N", 0.5, 0.0, 0.5632], ["N", 0.6667, 0.3333, 0.5632], ["N", 0.8333, 0.6667, 0.5632], ["N", 0.8333, 0.1667, 0.5632], ["Ga", 0.0, 0.5, 0.5188], ["Ga", 0.1667, 0.8333, 0.5188], ["Ga", 0.0, 0.0, 0.5188], ["Ga", 0.1667, 0.3333, 0.5188], ["Ga", 0.3333, 0.6667, 0.5188], ["Ga", 0.3333, 0.1667, 0.5188], ["Ga", 0.5, 0.5, 0.5188], ["Ga", 0.6667, 0.8333, 0.5188], ["Ga", 0.5, 0.0, 0.5188], ["Ga", 0.6667, 0.3333, 0.5188], ["Ga", 0.8333, 0.6667, 0.5188], ["Ga", 0.8333, 0.1667, 0.5188], ["N", 0.1667, 0.6667, 0.5043], ["N", 0.3333, 1.0, 0.5043], ["N", 0.1667, 0.1667, 0.5043], ["N", 0.3333, 0.5, 0.5043], ["N", 0.5, 0.8333, 0.5043], ["N", 0.5, 0.3333, 0.5043], ["N", 0.6667, 0.6667, 0.5043], ["N", 0.8333, 1.0, 0.5043], ["N", 0.6667, 0.1667, 0.5043], ["N", 0.8333, 0.5, 0.5043], ["N", 0.0, 0.8333, 0.5043], ["N", 1.0, 0.3333, 0.5043], ["Ga", 0.1667, 0.6667, 0.4599], ["Ga", 0.3333, 1.0, 0.4599], ["Ga", 0.1667, 0.1667, 0.4599], ["Ga", 0.3333, 0.5, 0.4599], ["Ga", 0.5, 0.8333, 0.4599], ["Ga", 0.5, 0.3333, 0.4599], ["Ga", 0.6667, 0.6667, 0.4599], ["Ga", 0.8333, 1.0, 0.4599], ["Ga", 0.6667, 0.1667, 0.4599], ["Ga", 0.8333, 0.5, 0.4599], ["Ga", 0.0, 0.8333, 0.4599], ["Ga", 1.0, 0.3333, 0.4599], ["N", 0.0, 0.5, 0.4454], ["N", 0.1667, 0.8333, 0.4454], ["N", 0.0, 0.0, 0.4454], ["N", 0.1667, 0.3333, 0.4454], ["N", 0.3333, 0.6667, 0.4454], ["N", 0.3333, 0.1667, 0.4454], ["N", 0.5, 0.5, 0.4454], ["N", 0.6667, 0.8333, 0.4454], ["N", 0.5, 0.0, 0.4454], ["N", 0.6667, 0.3333, 0.4454], ["N", 0.8333, 0.6667, 0.4454], ["N", 0.8333, 0.1667, 0.4454], ["Ga", 0.0, 0.5, 0.4009], ["Ga", 0.1667, 0.8333, 0.4009], ["Ga", 0.0, 0.0, 0.4009], ["Ga", 0.1667, 0.3333, 0.4009], ["Ga", 0.3333, 0.6667, 0.4009], ["Ga", 0.3333, 0.1667, 0.4009], ["Ga", 0.5, 0.5, 0.4009], ["Ga", 0.6667, 0.8333, 0.4009], ["Ga", 0.5, 0.0, 0.4009], ["Ga", 0.6667, 0.3333, 0.4009], ["Ga", 0.8333, 0.6667, 0.4009], ["Ga", 0.8333, 0.1667, 0.4009], ["N", 0.1667, 0.6667, 0.3864], ["N", 0.3333, 1.0, 0.3864], ["N", 0.1667, 0.1667, 0.3864], ["N", 0.3333, 0.5, 0.3864], ["N", 0.5, 0.8333, 0.3864], ["N", 0.5, 0.3333, 0.3864], ["N", 0.6667, 0.6667, 0.3864], ["N", 0.8333, 1.0, 0.3864], ["N", 0.6667, 0.1667, 0.3864], ["N", 0.8333, 0.5, 0.3864], ["N", 0.0, 0.8333, 0.3864], ["N", 1.0, 0.3333, 0.3864], ["H", 0.3333, 1.0, 0.3633], ["H", 0.1667, 0.1667, 0.3633], ["H", 0.3333, 0.5, 0.3633], ["H", 0.5, 0.8333, 0.3633], ["H", 0.6667, 0.6667, 0.3633], ["H", 0.6667, 0.1667, 0.3633], ["H", 0.8333, 0.5, 0.3633], ["H", 0.0, 0.8333, 0.3633], ["H", 1.0, 0.3333, 0.3633], ["Ga", 0.9988, 0.5014, 0.9951], ["Ga", 0.1639, 0.8369, 0.9999], ["Ga", 0.9938, 0.0018, 0.0013], ["Ga", 0.1649, 0.3321, 0.9974], ["Ga", 0.3328, 0.6734, 0.9991], ["Ga", 0.3264, 0.1633, 0.0015], ["Ga", 0.4993, 0.5039, 0.0027], ["Ga", 0.6628, 0.838, 0.003], ["Ga", 0.496, 0.0046, 0.0049], ["Ga", 0.6643, 0.336, 0.9991], ["Ga", 0.8313, 0.669, 0.9986], ["Ga", 0.8353, 0.17, 0.0012], ["N", 0.1625, 0.6672, 0.0128], ["N", 0.3258, 0.9995, 0.0167], ["N", 0.1612, 0.1679, 0.0151], ["N", 0.3295, 0.5029, 0.013], ["N", 0.495, 0.8346, 0.0166], ["N", 0.4963, 0.3321, 0.0145], ["N", 0.6677, 0.672, 0.0151], ["N", 0.8302, 0.0031, 0.0164], ["N", 0.6686, 0.1729, 0.0146], ["N", 0.8334, 0.5022, 0.0128], ["N", 0.9964, 0.8352, 0.0145], ["N", 0.0029, 0.3395, 0.0132], ["Ga", 0.1657, 0.6664, 0.0577], ["Ga", 0.331, 0.9993, 0.06], ["Ga", 0.1657, 0.1671, 0.0589], ["Ga", 0.3316, 0.5002, 0.0582], ["Ga", 0.4991, 0.8324, 0.06], ["Ga", 0.4998, 0.3325, 0.0589], ["Ga", 0.6682, 0.6676, 0.0592], ["Ga", 0.8334, 0.0009, 0.0598], ["Ga", 0.6678, 0.1684, 0.0591], ["Ga", 0.8346, 0.5004, 0.0576], ["Ga", 0.9992, 0.8334, 0.0586], ["Ga", 0.0014, 0.3353, 0.0578], ["N", 0.0, 0.5, 0.0735], ["N", 0.1667, 0.8333, 0.0735], ["N", 0.0, 0.0, 0.0735], ["N", 0.1667, 0.3333, 0.0735], ["N", 0.3333, 0.6667, 0.0735], ["N", 0.3333, 0.1667, 0.0735], ["N", 0.5, 0.5, 0.0735], ["N", 0.6667, 0.8333, 0.0735], ["N", 0.5, 0.0, 0.0735], ["N", 0.6667, 0.3333, 0.0735], ["N", 0.8333, 0.6667, 0.0735], ["N", 0.8333, 0.1667, 0.0735], ["Ga", 0.0, 0.5, 0.1179], ["Ga", 0.1667, 0.8333, 0.1179], ["Ga", 0.0, 0.0, 0.1179], ["Ga", 0.1667, 0.3333, 0.1179], ["Ga", 0.3333, 0.6667, 0.1179], ["Ga", 0.3333, 0.1667, 0.1179], ["Ga", 0.5, 0.5, 0.1179], ["Ga", 0.6667, 0.8333, 0.1179], ["Ga", 0.5, 0.0, 0.1179], ["Ga", 0.6667, 0.3333, 0.1179], ["Ga", 0.8333, 0.6667, 0.1179], ["Ga", 0.8333, 0.1667, 0.1179], ["N", 0.1667, 0.6667, 0.1324], ["N", 0.3333, 1.0, 0.1324], ["N", 0.1667, 0.1667, 0.1324], ["N", 0.3333, 0.5, 0.1324], ["N", 0.5, 0.8333, 0.1324], ["N", 0.5, 0.3333, 0.1324], ["N", 0.6667, 0.6667, 0.1324], ["N", 0.8333, 1.0, 0.1324], ["N", 0.6667, 0.1667, 0.1324], ["N", 0.8333, 0.5, 0.1324], ["N", 0.0, 0.8333, 0.1324], ["N", 1.0, 0.3333, 0.1324], ["Ga", 0.1667, 0.6667, 0.1768], ["Ga", 0.3333, 1.0, 0.1768], ["Ga", 0.1667, 0.1667, 0.1768], ["Ga", 0.3333, 0.5, 0.1768], ["Ga", 0.5, 0.8333, 0.1768], ["Ga", 0.5, 0.3333, 0.1768], ["Ga", 0.6667, 0.6667, 0.1768], ["Ga", 0.8333, 1.0, 0.1768], ["Ga", 0.6667, 0.1667, 0.1768], ["Ga", 0.8333, 0.5, 0.1768], ["Ga", 0.0, 0.8333, 0.1768], ["Ga", 1.0, 0.3333, 0.1768], ["N", 0.0, 0.5, 0.1913], ["N", 0.1667, 0.8333, 0.1913], ["N", 0.0, 0.0, 0.1913], ["N", 0.1667, 0.3333, 0.1913], ["N", 0.3333, 0.6667, 0.1913], ["N", 0.3333, 0.1667, 0.1913], ["N", 0.5, 0.5, 0.1913], ["N", 0.6667, 0.8333, 0.1913], ["N", 0.5, 0.0, 0.1913], ["N", 0.6667, 0.3333, 0.1913], ["N", 0.8333, 0.6667, 0.1913], ["N", 0.8333, 0.1667, 0.1913], ["Ga", 0.0, 0.5, 0.2357], ["Ga", 0.1667, 0.8333, 0.2357], ["Ga", 0.0, 0.0, 0.2357], ["Ga", 0.1667, 0.3333, 0.2357], ["Ga", 0.3333, 0.6667, 0.2357], ["Ga", 0.3333, 0.1667, 0.2357], ["Ga", 0.5, 0.5, 0.2357], ["Ga", 0.6667, 0.8333, 0.2357], ["Ga", 0.5, 0.0, 0.2357], ["Ga", 0.6667, 0.3333, 0.2357], ["Ga", 0.8333, 0.6667, 0.2357], ["Ga", 0.8333, 0.1667, 0.2357], ["N", 0.1667, 0.6667, 0.2503], ["N", 0.3333, 1.0, 0.2503], ["N", 0.1667, 0.1667, 0.2503], ["N", 0.3333, 0.5, 0.2503], ["N", 0.5, 0.8333, 0.2503], ["N", 0.5, 0.3333, 0.2503], ["N", 0.6667, 0.6667, 0.2503], ["N", 0.8333, 1.0, 0.2503], ["N", 0.6667, 0.1667, 0.2503], ["N", 0.8333, 0.5, 0.2503], ["N", 0.0, 0.8333, 0.2503], ["N", 1.0, 0.3333, 0.2503], ["H", 0.3333, 1.0, 0.2734], ["H", 0.1667, 0.1667, 0.2734], ["H", 0.3333, 0.5, 0.2734], ["H", 0.5, 0.8333, 0.2734], ["H", 0.6667, 0.6667, 0.2734], ["H", 0.6667, 0.1667, 0.2734], ["H", 0.8333, 0.5, 0.2734], ["H", 0.0, 0.8333, 0.2734], ["H", 1.0, 0.3333, 0.2734], ["O", 0.2843, 0.1352, 0.961], ["O", 0.8644, 0.8483, 0.8581], ["Ta", 0.164, 0.424, 0.8671], ["O", 0.8732, 0.3125, 0.7417], ["O", 0.0504, 0.4099, 0.8283], ["O", 0.1116, 0.0276, 0.9108], ["O", 0.4677, 0.0113, 0.9644], ["O", 0.5896, 0.9556, 0.7761], ["Y", 0.8295, 0.3168, 0.9245], ["O", 0.5898, 0.177, 0.7529], ["O", 0.1648, 0.4864, 0.7365], ["O", 0.2507, 0.5863, 0.8877], ["O", 0.9507, 0.9623, 0.8093], ["Y", 0.3275, 0.483, 0.705], ["O", 0.495, 0.9614, 0.8321], ["O", 0.7358, 0.7001, 0.7284], ["O", 0.2774, 0.8867, 0.7829], ["O", 0.6039, 0.8102, 0.8503], ["O", 0.3486, 0.7184, 0.9574], ["O", 0.5908, 0.5812, 0.9015], ["O", 0.4314, 0.4752, 0.7859], ["O", 0.9886, 0.7411, 0.8132], ["O", 0.6696, 0.3544, 0.9563], ["Y", 0.7091, 0.3927, 0.7752], ["Ta", 0.0914, 0.7527, 0.7765], ["O", 0.8808, 0.1863, 0.6752], ["O", 0.7035, 0.6157, 0.8482], ["O", 0.0165, 0.8692, 0.7615], ["O", 0.8938, 0.1113, 0.7764], ["O", 0.3065, 0.1092, 0.7311], ["Y", 0.1717, 0.6721, 0.9235], ["O", 0.6626, 0.082, 0.9227], ["O", 0.7418, 0.6009, 0.787], ["Ta", 0.5942, 0.4501, 0.9317], ["O", 0.7286, 0.4474, 0.9007], ["O", 0.6711, 0.3677, 0.6789], ["O", 0.668, 0.7708, 0.7944], ["O", 0.1867, 0.3267, 0.6776], ["O", 0.3724, 0.1765, 0.6747], ["Ta", 0.6822, 0.5125, 0.7029], ["O", 0.9834, 0.0406, 0.73], ["O", 0.8618, 0.1713, 0.9596], ["O", 0.9666, 0.9658, 0.6752], ["O", 0.8409, 0.6765, 0.9564], ["Y", 0.0176, 0.0685, 0.8646], ["Ta", 0.3286, 0.2785, 0.8124], ["O", 0.7247, 0.0226, 0.7256], ["Ta", 0.5269, 0.8375, 0.8108], ["O", 0.527, 0.5144, 0.6801], ["O", 0.3832, 0.8741, 0.9058], ["O", 0.4878, 0.3433, 0.8448], ["O", 0.0407, 0.5612, 0.7775], ["O", 0.3551, 0.6908, 0.8031], ["Ta", 0.5879, 0.6119, 0.7625], ["O", 0.8343, 0.6583, 0.6778], ["O", 0.6478, 0.8766, 0.9625], ["O", 0.476, 0.6654, 0.74], ["O", 0.4772, 0.2452, 0.792], ["Ta", 0.2306, 0.2077, 0.9294], ["O", 0.1359, 0.8277, 0.9579], ["O", 0.4799, 0.9895, 0.6764], ["O", 0.0041, 0.4933, 0.9526], ["O", 0.8224, 0.5075, 0.7311], ["O", 0.7687, 0.2441, 0.7993], ["Ta", 0.9902, 0.8264, 0.9331], ["O", 0.0202, 0.7287, 0.9041], ["Ta", 0.6893, 0.7522, 0.8817], ["O", 0.4252, 0.3082, 0.9165], ["O", 0.6252, 0.8586, 0.9064], ["Ta", 0.8107, 0.0035, 0.935], ["Ta", 0.8598, 0.036, 0.6961], ["O", 0.6883, 0.2469, 0.8658], ["Y", 0.202, 0.4822, 0.7885], ["O", 0.2816, 0.4206, 0.8352], ["Ta", 0.7482, 0.1346, 0.7622], ["Ta", 0.4945, 0.8971, 0.9386], ["Y", 0.5105, 0.8464, 0.7113], ["Ta", 0.3397, 0.0185, 0.6958], ["O", 0.5294, 0.5163, 0.962], ["O", 0.2327, 0.0957, 0.7856], ["O", 0.8325, 0.1207, 0.8457], ["Y", 0.614, 0.013, 0.8729], ["O", 0.008, 0.5004, 0.6837], ["O", 0.966, 0.3754, 0.8809], ["O", 0.1793, 0.3079, 0.9557], ["O", 0.3657, 0.6724, 0.6805], ["O", 0.1614, 0.2623, 0.7854], ["Ta", 0.3891, 0.0762, 0.765], ["Ta", 0.856, 0.2968, 0.8397], ["O", 0.6911, 0.8844, 0.6778], ["O", 0.1712, 0.8775, 0.6789], ["Ta", 0.6667, 0.4239, 0.8584], ["O", 0.5601, 0.4431, 0.7394], ["O", 0.8301, 0.8402, 0.914], ["Y", 0.9654, 0.8158, 0.7123], ["O", 0.9532, 0.9815, 0.9596], ["O", 0.0815, 0.7099, 0.7319], ["O", 0.7948, 0.4472, 0.8284], ["Ta", 0.8274, 0.7592, 0.8164], ["O", 0.8957, 0.1043, 0.901], ["Ta", 0.0035, 0.5002, 0.7259], ["O", 0.3941, 0.9443, 0.7309], ["O", 0.1688, 0.2856, 0.8912], ["O", 0.2154, 0.1547, 0.8412], ["Ta", 0.0414, 0.065, 0.7733]]}, "structure_after_r2scan": {"lattice_angstrom": [[9.567, 5.524, 0.0], [-9.567, 5.524, 0.0], [0.0, 0.0, 44.068]], "sites_fractional": [["Ga", 0.0017, 0.4971, 0.6404], ["Ga", 0.1679, 0.8343, 0.636], ["Ga", 0.0007, 0.9951, 0.6338], ["Ga", 0.168, 0.3292, 0.6373], ["Ga", 0.3382, 0.6645, 0.6392], ["Ga", 0.3374, 0.1697, 0.6343], ["Ga", 0.5035, 0.4999, 0.6373], ["Ga", 0.6703, 0.8352, 0.6356], ["Ga", 0.5015, 0.9981, 0.6348], ["Ga", 0.6673, 0.3336, 0.6372], ["Ga", 0.8347, 0.6629, 0.6356], ["Ga", 0.8399, 0.1705, 0.6341], ["N", 0.1692, 0.6657, 0.625], ["N", 0.3345, 0.9985, 0.621], ["N", 0.1671, 0.1623, 0.6213], ["N", 0.3368, 0.4994, 0.6226], ["N", 0.5015, 0.8311, 0.622], ["N", 0.5042, 0.3362, 0.6212], ["N", 0.6697, 0.668, 0.6224], ["N", 0.8357, 0.001, 0.6205], ["N", 0.669, 0.1673, 0.6227], ["N", 0.8379, 0.4971, 0.6226], ["N", 0.0009, 0.8281, 0.6211], ["N", 0.0056, 0.3379, 0.622], ["Ga", 0.1668, 0.6657, 0.5792], ["Ga", 0.3331, 0.9996, 0.5772], ["Ga", 0.1668, 0.1668, 0.5774], ["Ga", 0.3341, 0.5002, 0.5785], ["Ga", 0.4996, 0.8321, 0.5779], ["Ga", 0.501, 0.3346, 0.5775], ["Ga", 0.6667, 0.6665, 0.578], ["Ga", 0.8332, 0.9999, 0.5769], ["Ga", 0.6669, 0.1673, 0.5779], ["Ga", 0.8346, 0.4993, 0.5784], ["Ga", 0.0001, 0.8322, 0.5772], ["Ga", 0.0017, 0.3353, 0.578], ["N", 0.0, 0.5, 0.5632], ["N", 0.1667, 0.8333, 0.5632], ["N", 0.0, 0.0, 0.5632], ["N", 0.1667, 0.3333, 0.5632], ["N", 0.3333, 0.6667, 0.5632], ["N", 0.3333, 0.1667, 0.5632], ["N", 0.5, 0.5, 0.5632], ["N", 0.6667, 0.8333, 0.5632], ["N", 0.5, 0.0, 0.5632], ["N", 0.6667, 0.3333, 0.5632], ["N", 0.8333, 0.6667, 0.5632], ["N", 0.8333, 0.1667, 0.5632], ["Ga", 0.0, 0.5, 0.5188], ["Ga", 0.1667, 0.8333, 0.5188], ["Ga", 0.0, 0.0, 0.5188], ["Ga", 0.1667, 0.3333, 0.5188], ["Ga", 0.3333, 0.6667, 0.5188], ["Ga", 0.3333, 0.1667, 0.5188], ["Ga", 0.5, 0.5, 0.5188], ["Ga", 0.6667, 0.8333, 0.5188], ["Ga", 0.5, 0.0, 0.5188], ["Ga", 0.6667, 0.3333, 0.5188], ["Ga", 0.8333, 0.6667, 0.5188], ["Ga", 0.8333, 0.1667, 0.5188], ["N", 0.1667, 0.6667, 0.5043], ["N", 0.3333, 1.0, 0.5043], ["N", 0.1667, 0.1667, 0.5043], ["N", 0.3333, 0.5, 0.5043], ["N", 0.5, 0.8333, 0.5043], ["N", 0.5, 0.3333, 0.5043], ["N", 0.6667, 0.6667, 0.5043], ["N", 0.8333, 1.0, 0.5043], ["N", 0.6667, 0.1667, 0.5043], ["N", 0.8333, 0.5, 0.5043], ["N", 0.0, 0.8333, 0.5043], ["N", 1.0, 0.3333, 0.5043], ["Ga", 0.1667, 0.6667, 0.4599], ["Ga", 0.3333, 1.0, 0.4599], ["Ga", 0.1667, 0.1667, 0.4599], ["Ga", 0.3333, 0.5, 0.4599], ["Ga", 0.5, 0.8333, 0.4599], ["Ga", 0.5, 0.3333, 0.4599], ["Ga", 0.6667, 0.6667, 0.4599], ["Ga", 0.8333, 1.0, 0.4599], ["Ga", 0.6667, 0.1667, 0.4599], ["Ga", 0.8333, 0.5, 0.4599], ["Ga", 0.0, 0.8333, 0.4599], ["Ga", 1.0, 0.3333, 0.4599], ["N", 0.0, 0.5, 0.4454], ["N", 0.1667, 0.8333, 0.4454], ["N", 0.0, 0.0, 0.4454], ["N", 0.1667, 0.3333, 0.4454], ["N", 0.3333, 0.6667, 0.4454], ["N", 0.3333, 0.1667, 0.4454], ["N", 0.5, 0.5, 0.4454], ["N", 0.6667, 0.8333, 0.4454], ["N", 0.5, 0.0, 0.4454], ["N", 0.6667, 0.3333, 0.4454], ["N", 0.8333, 0.6667, 0.4454], ["N", 0.8333, 0.1667, 0.4454], ["Ga", 0.0, 0.5, 0.4009], ["Ga", 0.1667, 0.8333, 0.4009], ["Ga", 0.0, 0.0, 0.4009], ["Ga", 0.1667, 0.3333, 0.4009], ["Ga", 0.3333, 0.6667, 0.4009], ["Ga", 0.3333, 0.1667, 0.4009], ["Ga", 0.5, 0.5, 0.4009], ["Ga", 0.6667, 0.8333, 0.4009], ["Ga", 0.5, 0.0, 0.4009], ["Ga", 0.6667, 0.3333, 0.4009], ["Ga", 0.8333, 0.6667, 0.4009], ["Ga", 0.8333, 0.1667, 0.4009], ["N", 0.1667, 0.6667, 0.3864], ["N", 0.3333, 1.0, 0.3864], ["N", 0.1667, 0.1667, 0.3864], ["N", 0.3333, 0.5, 0.3864], ["N", 0.5, 0.8333, 0.3864], ["N", 0.5, 0.3333, 0.3864], ["N", 0.6667, 0.6667, 0.3864], ["N", 0.8333, 1.0, 0.3864], ["N", 0.6667, 0.1667, 0.3864], ["N", 0.8333, 0.5, 0.3864], ["N", 0.0, 0.8333, 0.3864], ["N", 1.0, 0.3333, 0.3864], ["H", 0.3333, 1.0, 0.3633], ["H", 0.1667, 0.1667, 0.3633], ["H", 0.3333, 0.5, 0.3633], ["H", 0.5, 0.8333, 0.3633], ["H", 0.6667, 0.6667, 0.3633], ["H", 0.6667, 0.1667, 0.3633], ["H", 0.8333, 0.5, 0.3633], ["H", 0.0, 0.8333, 0.3633], ["H", 1.0, 0.3333, 0.3633], ["Ga", 0.9992, 0.4995, 0.995], ["Ga", 0.1642, 0.8353, 0.0], ["Ga", 0.9932, 0.9995, 0.0012], ["Ga", 0.1652, 0.3305, 0.9975], ["Ga", 0.3322, 0.6709, 0.9992], ["Ga", 0.3274, 0.1633, 0.002], ["Ga", 0.4989, 0.5014, 0.0028], ["Ga", 0.6626, 0.8361, 0.0031], ["Ga", 0.4958, 0.0034, 0.0048], ["Ga", 0.6648, 0.3348, 0.9992], ["Ga", 0.8314, 0.6677, 0.9985], ["Ga", 0.835, 0.1679, 0.0016], ["N", 0.1627, 0.6659, 0.0129], ["N", 0.3261, 0.9985, 0.0167], ["N", 0.1608, 0.166, 0.015], ["N", 0.3296, 0.5014, 0.0132], ["N", 0.4948, 0.8335, 0.0165], ["N", 0.4974, 0.331, 0.0149], ["N", 0.6675, 0.6701, 0.0149], ["N", 0.83, 0.0009, 0.0165], ["N", 0.668, 0.171, 0.0147], ["N", 0.8342, 0.5015, 0.0127], ["N", 0.9965, 0.8334, 0.0145], ["N", 0.0032, 0.338, 0.0133], ["Ga", 0.1654, 0.6659, 0.0578], ["Ga", 0.3312, 0.9993, 0.06], ["Ga", 0.1655, 0.167, 0.0589], ["Ga", 0.3317, 0.5, 0.0583], ["Ga", 0.4988, 0.8324, 0.0599], ["Ga", 0.5002, 0.3325, 0.0591], ["Ga", 0.6681, 0.6675, 0.0591], ["Ga", 0.8334, 0.0005, 0.0599], ["Ga", 0.6678, 0.1683, 0.0592], ["Ga", 0.8346, 0.5006, 0.0576], ["Ga", 0.9994, 0.8331, 0.0586], ["Ga", 0.0016, 0.3354, 0.0579], ["N", 0.0, 0.5, 0.0735], ["N", 0.1667, 0.8333, 0.0735], ["N", 0.0, 0.0, 0.0735], ["N", 0.1667, 0.3333, 0.0735], ["N", 0.3333, 0.6667, 0.0735], ["N", 0.3333, 0.1667, 0.0735], ["N", 0.5, 0.5, 0.0735], ["N", 0.6667, 0.8333, 0.0735], ["N", 0.5, 0.0, 0.0735], ["N", 0.6667, 0.3333, 0.0735], ["N", 0.8333, 0.6667, 0.0735], ["N", 0.8333, 0.1667, 0.0735], ["Ga", 0.0, 0.5, 0.1179], ["Ga", 0.1667, 0.8333, 0.1179], ["Ga", 0.0, 0.0, 0.1179], ["Ga", 0.1667, 0.3333, 0.1179], ["Ga", 0.3333, 0.6667, 0.1179], ["Ga", 0.3333, 0.1667, 0.1179], ["Ga", 0.5, 0.5, 0.1179], ["Ga", 0.6667, 0.8333, 0.1179], ["Ga", 0.5, 0.0, 0.1179], ["Ga", 0.6667, 0.3333, 0.1179], ["Ga", 0.8333, 0.6667, 0.1179], ["Ga", 0.8333, 0.1667, 0.1179], ["N", 0.1667, 0.6667, 0.1324], ["N", 0.3333, 1.0, 0.1324], ["N", 0.1667, 0.1667, 0.1324], ["N", 0.3333, 0.5, 0.1324], ["N", 0.5, 0.8333, 0.1324], ["N", 0.5, 0.3333, 0.1324], ["N", 0.6667, 0.6667, 0.1324], ["N", 0.8333, 1.0, 0.1324], ["N", 0.6667, 0.1667, 0.1324], ["N", 0.8333, 0.5, 0.1324], ["N", 0.0, 0.8333, 0.1324], ["N", 1.0, 0.3333, 0.1324], ["Ga", 0.1667, 0.6667, 0.1768], ["Ga", 0.3333, 1.0, 0.1768], ["Ga", 0.1667, 0.1667, 0.1768], ["Ga", 0.3333, 0.5, 0.1768], ["Ga", 0.5, 0.8333, 0.1768], ["Ga", 0.5, 0.3333, 0.1768], ["Ga", 0.6667, 0.6667, 0.1768], ["Ga", 0.8333, 1.0, 0.1768], ["Ga", 0.6667, 0.1667, 0.1768], ["Ga", 0.8333, 0.5, 0.1768], ["Ga", 0.0, 0.8333, 0.1768], ["Ga", 1.0, 0.3333, 0.1768], ["N", 0.0, 0.5, 0.1913], ["N", 0.1667, 0.8333, 0.1913], ["N", 0.0, 0.0, 0.1913], ["N", 0.1667, 0.3333, 0.1913], ["N", 0.3333, 0.6667, 0.1913], ["N", 0.3333, 0.1667, 0.1913], ["N", 0.5, 0.5, 0.1913], ["N", 0.6667, 0.8333, 0.1913], ["N", 0.5, 0.0, 0.1913], ["N", 0.6667, 0.3333, 0.1913], ["N", 0.8333, 0.6667, 0.1913], ["N", 0.8333, 0.1667, 0.1913], ["Ga", 0.0, 0.5, 0.2357], ["Ga", 0.1667, 0.8333, 0.2357], ["Ga", 0.0, 0.0, 0.2357], ["Ga", 0.1667, 0.3333, 0.2357], ["Ga", 0.3333, 0.6667, 0.2357], ["Ga", 0.3333, 0.1667, 0.2357], ["Ga", 0.5, 0.5, 0.2357], ["Ga", 0.6667, 0.8333, 0.2357], ["Ga", 0.5, 0.0, 0.2357], ["Ga", 0.6667, 0.3333, 0.2357], ["Ga", 0.8333, 0.6667, 0.2357], ["Ga", 0.8333, 0.1667, 0.2357], ["N", 0.1667, 0.6667, 0.2503], ["N", 0.3333, 1.0, 0.2503], ["N", 0.1667, 0.1667, 0.2503], ["N", 0.3333, 0.5, 0.2503], ["N", 0.5, 0.8333, 0.2503], ["N", 0.5, 0.3333, 0.2503], ["N", 0.6667, 0.6667, 0.2503], ["N", 0.8333, 1.0, 0.2503], ["N", 0.6667, 0.1667, 0.2503], ["N", 0.8333, 0.5, 0.2503], ["N", 0.0, 0.8333, 0.2503], ["N", 1.0, 0.3333, 0.2503], ["H", 0.3333, 1.0, 0.2734], ["H", 0.1667, 0.1667, 0.2734], ["H", 0.3333, 0.5, 0.2734], ["H", 0.5, 0.8333, 0.2734], ["H", 0.6667, 0.6667, 0.2734], ["H", 0.6667, 0.1667, 0.2734], ["H", 0.8333, 0.5, 0.2734], ["H", 0.0, 0.8333, 0.2734], ["H", 1.0, 0.3333, 0.2734], ["O", 0.2941, 0.1404, 0.9613], ["O", 0.8533, 0.8426, 0.8545], ["Ta", 0.1576, 0.4113, 0.8659], ["O", 0.8631, 0.2933, 0.7422], ["O", 0.035, 0.3727, 0.8276], ["O", 0.1217, 0.0273, 0.9124], ["O", 0.4654, 0.0029, 0.9641], ["O", 0.5874, 0.9319, 0.7763], ["Y", 0.8312, 0.3075, 0.9247], ["O", 0.5845, 0.1558, 0.7541], ["O", 0.1559, 0.4634, 0.7355], ["O", 0.2383, 0.5776, 0.8855], ["O", 0.9376, 0.9313, 0.8045], ["Y", 0.3246, 0.4693, 0.7051], ["O", 0.4795, 0.9381, 0.8303], ["O", 0.7321, 0.6842, 0.729], ["O", 0.2745, 0.8678, 0.7832], ["O", 0.5769, 0.7789, 0.8513], ["O", 0.347, 0.7106, 0.9572], ["O", 0.6042, 0.5869, 0.9041], ["O", 0.4249, 0.4543, 0.7858], ["O", 0.9819, 0.7193, 0.8116], ["O", 0.673, 0.3493, 0.9566], ["Y", 0.7081, 0.3722, 0.775], ["Ta", 0.0897, 0.7336, 0.7757], ["O", 0.8744, 0.1727, 0.6756], ["O", 0.7043, 0.6009, 0.8495], ["O", 0.0283, 0.8571, 0.7595], ["O", 0.8962, 0.0992, 0.7757], ["O", 0.3073, 0.1002, 0.7318], ["Y", 0.1715, 0.6659, 0.9227], ["O", 0.6622, 0.0729, 0.923], ["O", 0.7329, 0.5781, 0.7863], ["Ta", 0.5991, 0.4467, 0.9319], ["O", 0.7258, 0.4345, 0.9003], ["O", 0.6674, 0.3558, 0.6783], ["O", 0.654, 0.7439, 0.7958], ["O", 0.1825, 0.3177, 0.6772], ["O", 0.3684, 0.1676, 0.6749], ["Ta", 0.6779, 0.4994, 0.7027], ["O", 0.9791, 0.0215, 0.7293], ["O", 0.8568, 0.1646, 0.9605], ["O", 0.9615, 0.953, 0.6746], ["O", 0.8378, 0.6744, 0.9559], ["Y", 0.0164, 0.0528, 0.8696], ["Ta", 0.3224, 0.2627, 0.812], ["O", 0.7204, 0.0048, 0.7258], ["Ta", 0.5125, 0.8108, 0.8105], ["O", 0.525, 0.5056, 0.6795], ["O", 0.3875, 0.8643, 0.9055], ["O", 0.4787, 0.3289, 0.8449], ["O", 0.0304, 0.5379, 0.7765], ["O", 0.3409, 0.668, 0.8013], ["Ta", 0.5793, 0.5913, 0.7624], ["O", 0.8298, 0.6467, 0.6774], ["O", 0.6465, 0.867, 0.9623], ["O", 0.4706, 0.6496, 0.7399], ["O", 0.4725, 0.2299, 0.7923], ["Ta", 0.2384, 0.2111, 0.9298], ["O", 0.1359, 0.8252, 0.9582], ["O", 0.4783, 0.9813, 0.6766], ["O", 0.005, 0.49, 0.9524], ["O", 0.8145, 0.4885, 0.7305], ["O", 0.76, 0.2184, 0.8004], ["Ta", 0.9912, 0.824, 0.9335], ["O", 0.0226, 0.7278, 0.9042], ["Ta", 0.6888, 0.7466, 0.8802], ["O", 0.4304, 0.3074, 0.9153], ["O", 0.6352, 0.8597, 0.9058], ["Ta", 0.8114, 0.0003, 0.9342], ["Ta", 0.8541, 0.0212, 0.6959], ["O", 0.6701, 0.2247, 0.866], ["Y", 0.1868, 0.4569, 0.7877], ["O", 0.276, 0.4104, 0.8343], ["Ta", 0.744, 0.1137, 0.763], ["Ta", 0.4973, 0.8897, 0.9395], ["Y", 0.5052, 0.8322, 0.7118], ["Ta", 0.3383, 0.0103, 0.6961], ["O", 0.5243, 0.5026, 0.9622], ["O", 0.2289, 0.0757, 0.7868], ["O", 0.8086, 0.0914, 0.8498], ["Y", 0.5809, 0.9902, 0.8729], ["O", 0.0014, 0.486, 0.6831], ["O", 0.9573, 0.3624, 0.88], ["O", 0.1828, 0.3083, 0.9559], ["O", 0.3631, 0.661, 0.6805], ["O", 0.1625, 0.2457, 0.7832], ["Ta", 0.3842, 0.059, 0.7658], ["Ta", 0.8414, 0.2688, 0.841], ["O", 0.686, 0.8712, 0.6775], ["O", 0.1694, 0.8693, 0.6791], ["Ta", 0.6582, 0.4036, 0.8584], ["O", 0.5513, 0.4269, 0.738], ["O", 0.8471, 0.8527, 0.9102], ["Y", 0.9635, 0.8023, 0.7116], ["O", 0.9495, 0.9726, 0.9598], ["O", 0.0761, 0.6879, 0.731], ["O", 0.7858, 0.4241, 0.8286], ["Ta", 0.8192, 0.7353, 0.8153], ["O", 0.915, 0.1205, 0.9046], ["Ta", 0.9959, 0.4805, 0.7255], ["O", 0.3874, 0.929, 0.7308], ["O", 0.1749, 0.2832, 0.8913], ["O", 0.1967, 0.1427, 0.8405], ["Ta", 0.0402, 0.0466, 0.772]]}, "definitions": "The barrier for holes is the channel's valence edge less the insulator's, and that for electrons is the insulator's conduction edge less the channel's. By our own rule, the glass's valence edge passes over one filled level for every 20 anions, which in oxides usually puts it 0.2 to 0.7 eV under the highest, and with nitrogen can put it further. Its conduction edge passes over up to as many empty levels that are spread over fewer than ten atoms.", "run_times": ["r²SCAN and HSE06 on the channel's crystal (4 atoms): 11 s on 16 vCPUs (Intel Xeon).", "melt, quench and vibrations of the glass with PET-MAD, 6 runs (96 atoms): 1,650 to 1,811 s each on 4 vCPUs (AMD EPYC).", "r²SCAN relaxation of the glass in the DFT code, 6 runs (96 atoms): 253 to 549 s each on 16 vCPUs (AMD EPYC, Intel Xeon).", "levels of the glass in the DFT code, once with HSE06 and twice with dielectric-dependent PBE0, 6 runs (96 atoms): 205 to 773 s each on 16 vCPUs (AMD EPYC, Intel Xeon).", "melt and quench of the insulator on the channel with PET-MAD, 10 runs (273 atoms): 697 to 4,162 s each on 16 vCPUs (AMD EPYC, Intel Xeon).", "r²SCAN relaxation of the stack in the DFT code, 10 runs (363 atoms): 360 to 824 s each on 16 vCPUs (AMD EPYC, Intel Xeon)."]}